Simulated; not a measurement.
{"formula": "Pt3Ga", "space_group": "Pm-3m", "property": "phonon-limited electrical resistivity", "method": {"name": "An attempt at harmonic phonons and their coupling to the electrons by linear response in PBEsol, with spin–orbit coupling", "program": "dft", "known_error": "In our tests on 16 heavy metals it gave 0.6 to 1.3 times the measured resistivities, and typically 0.85 times."}, "notes": ["The second relaxation has no spin–orbit coupling.", "It's in PBEsol since we don't run r²SCAN's linear response with spin–orbit coupling.", "The remaining notes are on the crystal's structure and ground state.", "A real form can lie above another if it is made at high pressure or temperature. DFT can also misrank two forms, as r²SCAN puts rutile above anatase, and hcp Co above bcc."], "values": {"resistivity_300K_microohm_cm": null}, "structure": {"cell": {"a": 3.908}, "sites": [["Pt", "3c", 0, 0.5, 0.5], ["Ga", "1a", 0, 0, 0]], "relaxed_in": "r²SCAN", "starting_structure": "a calculated one from the Materials Project"}, "ground_state": {"method": "r²SCAN", "program": "dft", "energy_above_hull_meV_per_atom": 21, "magnetic_order": "none"}, "notes_on_the_results": {"notes": ["No value is given. In PBEsol it has an imaginary harmonic phonon, of 3.6i meV at q = (0.5, 0.5, 0.5) in the reciprocal axes of the cell that is given. The crystal may distort, or be held by its atoms' own motion, or the functional may be wrong. A mode this small can also come from too few k-points. Over the three modes of that frequency, Pt has 100% of the atoms' mean square displacement. Of the mean square motion between Pt and its nearest neighbours (Pt and Ga), 10% is along the bonds and the rest across them. There were 2 runs, in which the phonons' mesh, the k-points and the Fermi surface's mesh stood for supercells of the following widths. At 12, 35 and 101 Å, some phonons came out imaginary between the calculated wavevectors. At 13, 40 and 121 Å, a calculated phonon was imaginary, at 3.6i meV. For the linear response, the crystal was first relaxed again in PBEsol, where its volume is 1.4% smaller.", "The remaining notes are on the crystal's structure and ground state.", "The crystal lies 21 meV per atom above another structure of this formula, a measured one (COD 1523390) in space group P4/mbm."]}, "run_times": {"this_property": ["PBEsol single point (4 atoms, 128 k-points): 3 s on 4 vCPUs (Intel Xeon).", "PBEsol relaxation, 2 runs (4 atoms): 6 s (686 k-points, 5 steps) and 9 s (3,456 k-points, 4 steps) on 4 vCPUs (Intel Xeon).", "PBEsol+SOC DFPT electron–phonon coupling with its ground state, Boltzmann resistivity and Eliashberg equations, completed despite an imaginary phonon (4 atoms, 9×9×9 k-mesh, 3×3×3 q-mesh, 26×26×26 fine k- and q-mesh): 5.0 min on 60 vCPUs (Intel Xeon).", "PBEsol+SOC DFPT electron–phonon coupling with its ground state, Boltzmann resistivity and Eliashberg equations, stopped early after an imaginary phonon (4 atoms, 864 k-points, 32-point q-mesh): 1.7 min on 60 vCPUs (Intel Xeon).", "Together these used 6.8 vCPU-hours."]}}